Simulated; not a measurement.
{"material": "amorphous SiO₂/largely crystalline HfO₂ with an oxide layer of 50% Ca and 50% La", "family": "dipole layers between amorphous silica and largely crystalline hafnia", "design": {"dopant": "Ca", "codopant": "La", "share": 50}, "added_cations_1e14_per_cm2": {"Ca": 3.63, "La": 3.63}, "method": "Learned potentials made this structure. NEP89 quenched the two films, and PET-MAD relaxed them, and then, with every mass set to 25 u, melted the middle of the stack at 5000 K, held it at 3200 K for 4.5 ps, cooled it to 1400 K in 9 ps and then to 100 K, and relaxed it. r²SCAN at 500 eV (PAW, Γ point, dipole correction) then relaxed it for up to 12 steps, towards 0.12 eV/Å. Atoms tagged 0 stayed where the potentials put them, and those tagged 2 moved as one body. The undoped stacks' and crystalline oxides' values were calculated beforehand in the DFT code, with the same PAW files. A threshold shift is the vacuum step of a blank, which is the same stack with a layer of HfO₂, less this stack's.", "check_against_measurements": "This method missed its check: for six elements, differences between mean shifts were 0.32 V off, where 0.25 was allowed and predicting no change gives 0.44. That supports a large change's direction, and not its size. The other quantities are unchecked. No measured shift was compared for Ca.", "limits": "There is no silicon channel, gate metal or fixed charge, and the layer was put at the interface by hand. The potentials have no explicit long-range electrostatics. PET-MAD's energies favour large dipoles more than r²SCAN's do, so it probably exaggerates differences between layers. The slab's free faces can set its gap. The melt's height is fixed by an assumed volume for each oxide, which the added thickness mostly repeats.", "note": "This is one small glass. Its step scatters from glass to glass by 0.6 to 1.2 V, depending on the layer, so only the mean of many is a prediction. A state's shares are as the DFT code divides it among the atoms, and another division would give other shares.", "zero_of_the_shifts": "The blank only adds HfO₂ to HfO₂, which should shift nothing, yet its vacuum step lies 0.26 ± 0.05 V from that of the stack with no layer, for an unknown cause. So the zero of these shifts is unsure by about that much, and those from the blank were mostly more negative than the measured ones.", "threshold_shift_of_all_cells_V": {"mean": -0.722, "standard_error": 0.076, "cells": 127, "mean_from_the_stack_with_no_layer": -0.454}, "r2SCAN": {"vacuum_step_hafnia_less_silica_eV": -0.409, "slab_gap_eV": 4.073, "highest_filled_state_shares": {"O": 0.94, "Si": 0.0, "Hf": 0.04, "La": 0.02, "Ca": 0.01}, "lowest_empty_state_shares": {"O": 0.54, "Si": 0.08, "Hf": 0.02, "La": 0.33, "Ca": 0.03}, "threshold_shift_V": -1.59, "largest_force_left_eV_per_angstrom": 0.151, "dopants": {"Ca": {"effective_coordination_number": 4.76, "oxygen_bond_angstrom": 2.348, "share_of_its_oxygens_on_Si": 0.53, "share_of_its_oxygens_on_Hf": 0.53}, "La": {"effective_coordination_number": 5.16, "oxygen_bond_angstrom": 2.406, "share_of_its_oxygens_on_Si": 0.61, "share_of_its_oxygens_on_Hf": 0.5}}, "Si_O_Si_bridges": 41, "oxygens_on_one_Si": 14, "O_O_bonds": 0}, "HSE06_on_that_structure": {"vacuum_step_hafnia_less_silica_eV": -0.471, "slab_gap_eV": 5.06}, "structure_from_the_learned_potentials": {"cell_angstrom": [10.5, 10.5, 29.0], "elements": "O O O O Si O O Si O O O Si O O Si O O Si O O O O O O O O O O Si O Si O Si O O Si O Si O O O O Si O Si O O Si O O Si Si Si O O Si O O O O O Si Si O Si Si O Si Si Si O O O O O O O O O O O Hf Hf O Hf Hf O O O O O O O O O O O O O Hf O Hf O Hf O O O Hf O O O O Hf O O O O O Hf O Hf O Hf Hf Hf Hf Hf Hf Hf Hf O O O Hf Hf O O Hf O O O Hf O Hf La Ca La O La La O Ca O O Ca Ca O O O O O O", "tags": "101111010100111100110011010010011000100010010101010101110000000101001001112111112221212111222121222222121211122211112212112111112122122222221112111111111111111111", "positions_angstrom": [[0.929, 1.846, 9.86], [8.316, 8.392, 5.38], [4.164, 5.796, 12.324], [0.074, 7.908, 11.453], [0.837, 6.489, 14.873], [8.177, 7.234, 12.143], [6.318, 6.711, 5.201], [5.183, 2.736, 11.277], [1.421, 1.264, 5.455], [6.593, 0.143, 10.163], [6.534, 1.057, 5.88], [5.37, 5.598, 5.893], [4.178, 9.75, 10.172], [5.813, 4.189, 10.956], [9.125, 7.493, 10.874], [0.264, 2.779, 12.14], [9.181, 1.003, 5.521], [1.27, 0.757, 8.752], [6.504, 1.99, 11.932], [8.957, 1.404, 10.831], [0.269, 9.429, 5.656], [5.67, 9.144, 5.688], [7.868, 10.233, 12.409], [3.226, 7.603, 8.846], [2.613, 5.385, 7.496], [5.795, 6.842, 10.463], [7.86, 4.992, 8.057], [8.038, 2.604, 7.238], [4.961, 5.575, 10.905], [3.978, 0.631, 5.656], [2.709, 4.539, 6.112], [9.278, 6.207, 9.933], [2.84, 8.8, 9.885], [3.137, 3.019, 6.409], [5.168, 0.045, 7.953], [8.206, 8.943, 8.28], [1.594, 9.79, 9.454], [0.126, 0.5, 6.038], [1.202, 4.577, 5.519], [2.591, 0.856, 7.825], [4.032, 2.79, 12.38], [9.595, 8.329, 7.701], [6.825, 8.054, 5.962], [3.905, 5.22, 9.69], [2.78, 1.459, 6.324], [4.731, 1.906, 9.926], [8.992, 4.563, 5.718], [8.012, 1.245, 15.706], [10.44, 6.802, 5.727], [3.509, 4.388, 14.697], [10.389, 5.257, 6.2], [1.326, 8.236, 12.475], [3.793, 6.082, 8.336], [9.425, 0.764, 15.055], [9.513, 3.678, 9.83], [7.51, 0.853, 11.348], [3.939, 5.173, 5.224], [8.042, 10.459, 7.714], [7.034, 8.044, 7.591], [0.086, 0.824, 7.651], [4.993, 6.322, 7.293], [9.786, 8.22, 6.086], [7.77, 4.099, 6.708], [8.371, 8.661, 9.899], [9.235, 4.966, 8.927], [5.114, 0.396, 9.499], [6.305, 4.276, 6.049], [5.329, 0.082, 6.33], [10.175, 2.506, 10.687], [7.97, 1.132, 6.603], [10.423, 5.112, 7.835], [2.577, 8.265, 11.398], [1.735, 6.932, 19.189], [6.884, 10.268, 19.611], [5.697, 7.06, 23.745], [9.781, 7.034, 20.105], [7.523, 2.134, 19.08], [8.124, 2.763, 16.355], [4.425, 0.062, 20.129], [1.798, 10.484, 19.679], [8.46, 1.809, 21.982], [1.74, 8.806, 23.371], [4.326, 0.057, 22.272], [4.872, 3.574, 20.026], [9.574, 3.559, 22.272], [5.579, 5.471, 19.545], [5.738, 5.303, 21.789], [6.035, 7.676, 13.931], [4.238, 7.311, 15.821], [4.476, 7.074, 20.236], [8.139, 7.055, 23.797], [2.888, 0.056, 23.796], [3.211, 5.307, 21.983], [9.84, 5.292, 18.0], [0.447, 7.058, 23.743], [6.27, 4.92, 14.532], [5.697, 3.556, 23.747], [0.49, 8.805, 21.786], [2.888, 3.556, 23.799], [1.739, 5.306, 23.371], [8.139, 0.056, 23.795], [6.992, 8.805, 23.372], [1.799, 3.722, 19.487], [1.74, 1.804, 23.371], [4.698, 1.654, 17.981], [0.488, 5.307, 21.785], [9.767, 3.589, 20.079], [0.678, 8.78, 19.504], [4.222, 5.601, 18.08], [3.211, 1.808, 21.983], [8.462, 8.806, 21.982], [8.459, 5.307, 21.981], [8.482, 6.899, 18.249], [0.24, 5.089, 14.338], [10.153, 7.569, 15.061], [9.85, 0.018, 20.194], [8.139, 3.558, 23.799], [5.738, 1.798, 21.789], [3.061, 7.234, 17.479], [0.487, 1.798, 21.787], [4.694, 6.038, 14.358], [7.689, 7.272, 16.509], [6.99, 1.805, 23.373], [5.528, 8.774, 19.74], [3.214, 0.144, 17.922], [0.573, 5.299, 19.681], [0.863, 1.834, 19.541], [8.684, 3.503, 18.159], [4.325, 3.558, 22.275], [5.691, 1.674, 19.663], [2.888, 7.056, 23.797], [5.739, 8.804, 21.789], [1.998, 1.712, 17.81], [9.576, 0.057, 22.27], [6.991, 5.306, 23.373], [3.211, 8.806, 21.982], [0.448, 3.558, 23.741], [4.326, 7.058, 22.272], [5.698, 0.058, 23.745], [0.447, 0.057, 23.743], [9.895, 1.736, 18.161], [8.55, 0.25, 18.682], [7.292, 4.964, 18.543], [9.576, 7.057, 22.27], [2.094, 4.279, 12.956], [0.205, 9.527, 15.949], [8.171, 6.321, 14.468], [7.733, 0.062, 16.851], [6.22, 8.522, 11.836], [5.69, 9.313, 15.836], [4.49, 8.79, 18.028], [3.342, 3.504, 17.842], [1.75, 6.418, 16.2], [1.809, 8.989, 17.608], [10.014, 0.584, 12.992], [5.357, 2.813, 14.362], [6.655, 1.086, 14.833], [3.788, 10.438, 16.033], [1.033, 9.54, 13.335], [1.738, 6.965, 13.488], [6.877, 7.318, 19.358], [9.563, 8.856, 18.177]]}, "structure_after_r2SCAN": {"cell_angstrom": [10.5, 10.5, 29.0], "elements": "O O O O Si O O Si O O O Si O O Si O O Si O O O O O O O O O O Si O Si O Si O O Si O Si O O O O Si O Si O O Si O O Si Si Si O O Si O O O O O Si Si O Si Si O Si Si Si O O O O O O O O O O O Hf Hf O Hf Hf O O O O O O O O O O O O O Hf O Hf O Hf O O O Hf O O O O Hf O O O O O Hf O Hf O Hf Hf Hf Hf Hf Hf Hf Hf O O O Hf Hf O O Hf O O O Hf O Hf La Ca La O La La O Ca O O Ca Ca O O O O O O", "tags": "101111010100111100110011010010011000100010010101010101110000000101001001112111112221212111222121222222121211122211112212112111112122122222221112111111111111111111", "positions_angstrom": [[0.973, 1.924, 9.791], [8.316, 8.392, 5.38], [3.92, 5.585, 12.28], [0.012, 7.953, 11.459], [0.699, 6.259, 14.805], [8.101, 7.157, 12.076], [6.318, 6.711, 5.201], [5.266, 2.635, 11.417], [1.421, 1.264, 5.455], [6.579, 0.05, 10.082], [6.534, 1.057, 5.88], [5.37, 5.598, 5.893], [4.151, 9.705, 10.165], [5.742, 4.135, 11.039], [9.096, 7.474, 10.867], [0.144, 2.625, 12.085], [9.181, 1.003, 5.521], [1.27, 0.757, 8.752], [6.725, 1.978, 11.756], [9.03, 1.219, 10.577], [0.269, 9.429, 5.656], [5.67, 9.144, 5.688], [7.935, 10.121, 12.245], [3.19, 7.578, 8.869], [2.613, 5.385, 7.496], [5.625, 6.756, 10.497], [7.86, 4.992, 8.057], [8.038, 2.604, 7.238], [4.82, 5.454, 10.916], [3.978, 0.631, 5.656], [2.709, 4.539, 6.112], [9.334, 6.193, 9.934], [2.801, 8.772, 9.914], [3.137, 3.019, 6.409], [5.168, 0.045, 7.953], [8.206, 8.943, 8.28], [1.577, 9.8, 9.48], [0.126, 0.5, 6.038], [1.202, 4.577, 5.519], [2.591, 0.856, 7.825], [4.178, 2.592, 12.583], [9.595, 8.329, 7.701], [6.825, 8.054, 5.962], [3.869, 5.125, 9.624], [2.78, 1.459, 6.324], [4.713, 1.841, 10.046], [8.992, 4.563, 5.718], [7.79, 1.213, 15.328], [10.44, 6.802, 5.727], [3.28, 4.305, 14.788], [10.389, 5.257, 6.2], [1.272, 8.13, 12.508], [3.793, 6.082, 8.336], [9.241, 0.736, 14.785], [9.447, 3.649, 9.812], [7.584, 0.751, 11.194], [3.939, 5.173, 5.224], [8.042, 10.459, 7.714], [7.034, 8.044, 7.591], [0.086, 0.824, 7.651], [4.993, 6.322, 7.293], [9.786, 8.22, 6.086], [7.77, 4.099, 6.708], [8.348, 8.618, 9.879], [9.235, 4.966, 8.927], [5.081, 0.372, 9.508], [6.305, 4.276, 6.049], [5.329, 0.082, 6.33], [10.134, 2.436, 10.59], [7.97, 1.132, 6.603], [10.423, 5.112, 7.835], [2.522, 8.238, 11.425], [1.427, 7.117, 18.908], [6.589, 10.47, 19.264], [5.369, 7.243, 23.329], [9.442, 7.187, 19.702], [7.205, 2.305, 18.674], [7.77, 2.76, 15.946], [4.107, 0.277, 19.646], [1.506, 10.676, 19.283], [8.132, 1.991, 21.567], [1.412, 8.988, 22.955], [3.998, 0.24, 21.856], [4.58, 3.758, 19.699], [9.245, 3.742, 21.856], [5.296, 5.618, 19.174], [5.41, 5.486, 21.373], [5.8, 7.518, 13.706], [3.868, 7.445, 15.519], [4.142, 7.268, 19.779], [7.811, 7.238, 23.382], [2.559, 0.239, 23.38], [2.882, 5.49, 21.568], [9.511, 5.446, 17.574], [0.118, 7.241, 23.327], [5.98, 4.883, 14.631], [5.369, 3.739, 23.331], [0.161, 8.988, 21.37], [2.559, 3.739, 23.383], [1.411, 5.489, 22.955], [7.81, 0.239, 23.38], [6.664, 8.988, 22.957], [1.457, 3.9, 19.029], [1.412, 1.987, 22.956], [4.405, 2.011, 17.506], [0.16, 5.49, 21.369], [9.425, 3.775, 19.658], [0.405, 8.973, 19.137], [3.986, 5.692, 17.7], [2.882, 1.99, 21.567], [8.134, 8.988, 21.566], [8.131, 5.49, 21.565], [8.19, 7.058, 17.92], [0.277, 4.798, 14.282], [9.96, 7.282, 14.928], [9.559, 0.19, 19.79], [7.81, 3.741, 23.383], [5.41, 1.981, 21.374], [2.858, 7.373, 17.293], [0.159, 1.98, 21.371], [4.43, 5.982, 14.286], [7.394, 7.466, 16.172], [6.662, 1.987, 22.958], [5.27, 8.964, 19.345], [2.977, 0.368, 17.51], [0.246, 5.464, 19.271], [0.567, 2.002, 19.128], [8.371, 3.641, 17.75], [3.996, 3.74, 21.86], [5.351, 1.906, 19.235], [2.559, 7.239, 23.381], [5.41, 8.987, 21.373], [1.686, 1.857, 17.382], [9.248, 0.24, 21.854], [6.662, 5.489, 22.958], [2.882, 8.989, 21.566], [0.119, 3.741, 23.325], [3.997, 7.241, 21.857], [5.369, 0.24, 23.329], [0.118, 0.24, 23.327], [9.587, 1.908, 17.768], [8.244, 0.429, 18.318], [6.998, 5.12, 18.153], [9.248, 7.24, 21.854], [2.017, 3.968, 12.947], [-0.085, 9.384, 15.67], [7.877, 6.212, 14.326], [7.444, 0.094, 16.515], [6.163, 8.494, 11.716], [5.451, 9.344, 15.476], [4.263, 8.981, 17.621], [2.778, 3.82, 17.148], [1.572, 6.246, 16.169], [1.595, 9.13, 17.252], [10.029, 0.438, 12.812], [5.08, 2.674, 14.878], [6.466, 0.976, 14.425], [3.666, 10.725, 15.659], [0.979, 9.397, 13.425], [1.612, 6.803, 13.443], [6.584, 7.479, 19.01], [9.306, 9.002, 17.807]]}, "run_times": ["melt and quench of 2 cells with the learned potential PET-MAD, 64 runs (162 atoms): 2,109 to 5,651 s each on 4 vCPUs (AMD EPYC, Intel Xeon).", "r²SCAN relaxation, 128 runs (162 atoms): 99 to 1,797 s each on 16 vCPUs (AMD EPYC, Intel Xeon).", "HSE06 single point, 4 runs (162 atoms): 420 to 709 s each on 16 vCPUs (AMD EPYC)."]}